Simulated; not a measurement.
{"formula": "La3Rh4Al7", "space_group": "C2/m", "property": "plasma frequency and Fermi velocity", "method": {"name": "r²SCAN", "program": "The DFT code and BoltzTraP2 26.3.1", "known_error": "In our tests on 28 metals, its plasma frequencies missed the measured ones by 13% in the median and were mostly too high, most of all in the magnets Fe and FeSn, at 1.7 and 2.6 times the measured."}, "notes": ["BoltzTraP2 interpolated the bands from 1566 irreducible k-points. The sums over the Fermi surface are at 300 K, without spin–orbit coupling. The plasma frequency is Drude's, unscreened. All electrons are taken to have one mean free path λ, which isn't calculated. Correlations that make electrons heavier are left out."], "structure": {"cell": {"a": 15.55, "b": 4.319, "c": 9.713, "beta": 124.7}, "sites": [["La", "2a", 0, 0, 0], ["La", "4i", 0.3058, 0, 0.3002], ["Rh", "4i", 0.1055, 0, 0.8329], ["Rh", "4i", 0.3353, 0, 0.7079], ["Al", "2c", 0, 0, 0.5], ["Al", "4i", 0.151, 0, 0.42], ["Al", "4i", 0.3157, 0, 0.9822], ["Al", "4i", 0.4937, 0, 0.7061]], "relaxed_in": "r²SCAN", "starting_structure": "a calculated one from the Alexandria database"}, "values": {"plasma_frequency_eV": 3.36, "rms_fermi_velocity_1e5_m_per_s": 4.02, "resistivity_times_mean_free_path_1e-16_ohm_m2": 18.7, "lowest_plasma_frequency_eV": 2.2, "highest_plasma_frequency_eV": 4.37, "resistivity_times_mean_free_path_along_best_axis_1e-16_ohm_m2": 11.9, "resistivity_times_mean_free_path_along_worst_axis_1e-16_ohm_m2": 38.5}, "ground_state": {"method": "r²SCAN", "program": "dft", "energy_above_hull_meV_per_atom": 86, "magnetic_order": "none"}, "notes_on_the_results": {"notes": ["The plasma frequency is 4.37 eV along b, 3.15 at 15° from the normal to the bc plane and 2.20 at 15° from c, with a root mean square of 3.36. On their own k-mesh, these sums have 0.51 states per eV and atom at the Fermi level.", "The resistivity times λ is 11.9 × 10⁻¹⁶ Ω m² along b, 19.6 at 13° from the normal to the bc plane and 38.5 at 13° from c, with a harmonic mean of 18.7."]}, "run_times": {"this_property": ["r²SCAN single point with band energies, 8 runs (14 atoms, 189 k-points): from 13 s (bands at 85 k-points) to 35 s (bands at 783 k-points) on 16 vCPUs, summing to 3.5 min.", "BoltzTraP2, band interpolation and Boltzmann transport, 4 runs (14 atoms): from 4 s (8 bands, 85 irreducible k-points) to 17 s (9 bands, 1,566 irreducible k-points) on 4 vCPUs (AMD EPYC), summing to 31 s.", "Together these used 57 vCPU-minutes."]}}